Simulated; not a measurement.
{"formula": "Mg3ZnO4", "space_group": "Pm-3m", "property": "point defect", "of": {"defect": "N on O's site", "site": ["O", "3d", 0.5, 0, 0]}, "method": {"name": "HSE06 supercell at one k-point, with the atoms held where r²SCAN left them after a search in PBEsol, and corrected for its size", "program": "VASP 6.6.1, with our DFT code for the band gap and the permittivities, and pydefect 0.10.1 for the correction", "known_error": "Only two deep acceptors' levels were checked, which were 0.06 and 0.13 eV deeper than measured."}, "notes": ["Only the nearest neighbours are listed, so longer bonds may be left out.", "The remaining notes are on the crystal's structure and ground state.", "The gap in r²SCAN is typically 20 to 30% too narrow, by our tests."], "caution": "Some of these results are doubtful; see the notes after them.", "structure": {"cell": {"a": 4.223}, "sites": [["Mg", "3c", 0, 0.5, 0.5], ["Zn", "1a", 0, 0, 0], ["O", "1b", 0.5, 0.5, 0.5], ["O", "3d", 0.5, 0, 0]], "relaxed_in": "r²SCAN", "starting_structure": "a calculated one from the Materials Project"}, "values": {"host_band_gap_eV": 4.2, "stable_charges": [0, -1], "transition_levels": [{"charges": "0/-1", "above_valence_band_eV": 1.3, "below_conduction_band_eV": 2.9}]}, "ground_state": {"method": "r²SCAN", "program": "our DFT code", "energy_above_hull_meV_per_atom": 22, "magnetic_order": "none"}, "notes_on_the_results": {"notes": ["Charges from +1 to −1 were calculated, in a supercell of 96 atoms whose images lie 10.3 Å apart. There, at one mean-value k-point, away from Γ, VASP relaxed ten defect structures with PBEsol, and then, with r²SCAN, the best at each charge that the defect held. A relaxation stops, often at its first step in the second functional, once it is predicted to gain under 4 meV more in the first or 8 meV in the second, and that gain is counted. One that runs out of steps may have up to 50 meV left. The size correction (after Kumagai and Oba) uses a static permittivity of 12.3. Of two sites it is on the one that is lowest at a charge of −1, by 0.55 eV in PBEsol. Its other charges were started only there, and on another site its levels may differ.", "VASP then ran HSE06 on three of the defect's structures and on the perfect cell, with the atoms held. Those are the states that were stable in r²SCAN or might become so, and the hybrid hasn't tested any other charge. The valence-band top is the perfect cell's highest level, moved by r²SCAN's step from its k-point to the true top, and the gap of 4.2 eV is HSE06's by our DFT code.", "As the Fermi level rises through the gap, the defect's charge goes from 0 to −1. (0/−1) lies 1.30 eV above the valence-band top and 2.90 eV below the conduction-band bottom. No positive state was found to be stable in the gap.", "Counting from the valence-band top, the study from r²SCAN's energies, in the same gap, has (0/−1) at 1.61 eV.", "At a charge of −1, it has 2 Zn at 1.99 Å and 4 Mg at 2.09 Å, where O had 4 Mg at 2.11 Å and 2 Zn at 2.11 Å. At a charge of 0, with one unpaired electron and 47% of the atoms' spin on one N, it has 2 Zn at 2.08 Å and 4 Mg at 2.13 Å, where O had 4 Mg at 2.11 Å and 2 Zn at 2.11 Å.", "HSE06 often makes so wide a gap too narrow, by a few tenths of an eV or, in the widest, by over 2 eV, so levels may lie further from one edge or both than is given, and one just inside the true gap may be missed."]}, "run_times": {"this_property": ["Our DFT code, r²SCAN single point (8 atoms, 128 k-points): 4 s on 4 vCPUs (AMD EPYC).", "Our DFT code, HSE06 single point with band energies (8 atoms, 5×5×5 k-mesh, bands at 1 k-point): 11 s on 16 vCPUs (AMD EPYC).", "Our DFT code, r²SCAN single point with band energies (8 atoms, 256 k-points, bands at 4 k-points): 3 s on 4 vCPUs (Intel Xeon 6975P-C).", "Our DFT code, r²SCAN DFPT Γ-point phonons, permittivity and Born charges with their ground state (8 atoms, 128 k-points, further k-points of its own for the field's response): 25 s on 4 vCPUs (Intel Xeon 6975P-C).", "pydefect, finite-size charge corrections, 15 runs: 2 to 3 s each on 4 vCPUs, summing to 40 s.", "Its runs, timed or not, include those on the perfect crystal, and the semilocal search for the defect's structures."]}}